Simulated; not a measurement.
{"formula": "GaAl3N4", "space_group": "Pmn2_1", "property": "point defect", "of": {"defect": "Mg on Al's site", "site": ["Al", "4b", 0.2499, 0.3339, 0.4995]}, "method": {"name": "r²SCAN supercell at one k-point, searched from several starting structures in PBEsol, corrected for its size, and set against HSE06's band edges", "program": "VASP 6.6.1, with our DFT code for the band edges and the permittivity, and pydefect 0.10.1 for the correction", "known_error": "Twenty-four acceptors' levels were 0.26 eV from measured ones on average, and mostly too deep, and localised holes were up to 0.8 eV too deep; formation energies were 0.5 eV off for Schottky and Frenkel pairs, nearly all in halides, and a like calculation of neutral oxygen vacancies was 0.8 eV off."}, "notes": ["The remaining notes are on the crystal's structure and ground state.", "The gap in r²SCAN is typically 20 to 30% too narrow, by our tests."], "caution": "Some of these results are doubtful; see the notes after them.", "values": {"host_band_gap_eV": 4.96, "stable_charges": [0, -1], "further_charges_may_be_stable": true, "transition_levels": [{"charges": "0/-1", "above_valence_band_eV": 0.91, "below_conduction_band_eV": 4.05, "kind": "hole localised at the defect"}], "formation_energy_with_fermi_level_at_valence_band_top_eV": {"0": 2.23, "-1": 3.14}, "formation_energy_with_fermi_level_in_mid_gap_eV": 0.66, "growth_for_these_energies": {"favours_the_defect": "most", "chemical_potentials_from_elements_at_0_K_eV": {"Mg": -0.85, "Al": -2.23}, "in_equilibrium_with": ["N₂ gas at 1000 K and 1 bar", "solid GaN from the Materials Project", "solid Mg₃N₂ from the Materials Project"]}, "unpaired_electrons": {"0": 1, "-1": 0}}, "structure": {"cell": {"a": 6.248, "b": 5.41, "c": 5.039}, "sites": [["Ga", "2a", 0, 0.1661, 0], ["Al", "2a", 0, 0.8314, 0.4996], ["Al", "4b", 0.2499, 0.3339, 0.4995], ["N", "2a", 0, 0.1651, 0.3899], ["N", "2a", 0, 0.8248, 0.876], ["N", "4b", 0.2444, 0.6631, 0.3758]], "relaxed_in": "r²SCAN", "starting_structure": "a calculated one from the Alexandria database"}, "ground_state": {"method": "r²SCAN", "program": "our DFT code", "energy_above_hull_meV_per_atom": 2, "magnetic_order": "none"}, "notes_on_the_results": {"notes": ["Charges from +1 to −1 were calculated, in a supercell of 64 atoms whose images lie 9.7 Å apart. There, at one mean-value k-point, away from Γ, VASP relaxed eight defect structures with PBEsol, and then, with r²SCAN, the best at each charge that the defect held. A relaxation stops, often at its first step in the second functional, once it is predicted to gain under 4 meV more in the first or 8 meV in the second, and that gain is counted. One that runs out of steps may have up to 50 meV left. The size correction (after Kumagai and Oba) uses a static permittivity of 8.1 to 9.4 by axis. Of two sites it is on the one that is lowest at a charge of −1, by 0.06 eV in PBEsol. Its other charges were started only there, and on another site its levels may differ.", "Aligned by the mean electrostatic potential, HSE06's valence-band top lies 0.64 eV below r²SCAN's, and its conduction-band bottom 0.12 eV above r²SCAN's, whose gap is 4.20 eV with the supercell's settings. Unless it is said below, a deep level stays put while those edges move, so its depth changes by that edge's shift.", "At the level (0/−1) the hole is localised on a single N (one with 2 Al, 1 Ga and 1 Mg neighbours). Its energy is taken from the orbital that it empties, in the distorted cell with that orbital filled, since r²SCAN would spread it out, and moves with the valence-band top from r²SCAN to HSE06. In our tests holes that spread this far over their neighbours came out 0.2 to 0.3 eV too deep in a cell of the usual size. It isn't known whether the defect can turn positive, since no starting structure put a second hole into the first one's distortion.", "At a charge of −1, it has 4 N at 2.02 Å, where Al had 4 N at 1.89 Å. At a charge of 0 the defect has the localised hole. 54% of its orbital is on one N. The N's 2 bonds to Al, of 1.84 Å, lengthen by 0.05 Å, its bond to Ga, of 1.93 Å, lengthens by 0.05 Å, and its bond to Mg, of 2.02 Å, lengthens by 0.12 Å.", "These energies put the crystal 2 meV per atom above its competing phases of other formulas, which is within the functional's error, so it is taken as level with them, which narrows the chemical potentials' range or fixes them.", "The following capture's numbers are only for information, and aren't settled, since the carrier is loosely trapped, and in GaN such a one's emission came out 0.8 eV too low. At a charge of 0 the defect can capture an electron from the conduction-band bottom, which frees 4.05 eV. The atoms then move, by 1.0 amu^½ Å in mass-weighted distance, and give 0.58 eV to phonons, so the emission peaks at 3.47 eV. Of that relaxation, 0.22 eV is the correction for the cell's size, mostly for the ions' polarisation beyond it. The motion and its forces are only those within the cell. By the forces that set off that motion, the phonons' mean energy is 72 meV, and so the Huang–Rhys factor is 8.1. That makes the band 0.48 eV wide at half its height in the cold, and 0.51 eV at 300 K. The two states' parabolas cross 5.2 eV up, which is the classical barrier to capture without light. Any error in HSE06's gap passes into these energies.", "With the Fermi level at the valence-band top, the formation energy is 4.11 eV at a charge of +1. By these runs that charge is never stable, and in a larger cell the defect may not keep it.", "N₂ is taken as no richer than at 1000 K and 1 bar, and all else is at 0 K. With the Fermi level less than 1.83 eV below the conduction-band bottom its energy is below zero, so it would form until it had pushed the Fermi level back.", "Only the nearest neighbours are listed, so longer bonds may be left out. HSE06 often makes so wide a gap too narrow, by a few tenths of an eV or, in the widest, by over 2 eV, so levels may lie further from one edge or both than is given, and one just inside the true gap may be missed. The edges' error also passes into the formation energies of charged states, and of those with a shallow or localised carrier."]}, "run_times": {"this_property": ["Our DFT code, r²SCAN single point (16 atoms, 54 k-points): 5 s on 4 vCPUs (AMD EPYC).", "Our DFT code, HSE06 single point (16 atoms, 36 k-points): 19 s on 16 vCPUs (AMD EPYC).", "Our DFT code, r²SCAN single point with band energies (16 atoms, 108 k-points, bands at 4 k-points): 7 s on 4 vCPUs (AMD EPYC).", "Our DFT code, r²SCAN DFPT Γ-point phonons, permittivity and Born charges with their ground state (16 atoms, 54 k-points, further k-points of its own for the field's response): 25 s on 16 vCPUs (AMD EPYC).", "pydefect, finite-size charge corrections, 10 runs: 2 to 3 s each on 4 vCPUs (AMD EPYC), summing to 25 s.", "Its runs, timed or not, include those on the perfect crystal, and any on an element, but not those behind its hull of competing phases."]}}